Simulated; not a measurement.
{"formula": "CoPtO2", "space_group": "R-3m", "property": "core-level shift in X-ray photoemission", "of": {"line": "Co 2p", "reference": "CoTe₂, in space group 164"}, "method": {"name": "r²SCAN without a U or spin–orbit coupling, with a core electron lifted to the Fermi level on one atom in a supercell of 64 atoms, and the valence electrons relaxed (ΔSCF). Our own script subtracts the reference crystal's result", "program": "VASP 6.6.1", "known_error": "In our tests on 43 lines of metals it missed the measured shifts by 0.3 eV on average, and Pd's and Pt's in intermetallics were about 0.6 too high."}, "notes": ["A positive shift is a higher binding energy than the reference's. The initial-state part is from the level's depth in the ground state, and the screening part is positive where the hole is screened less well than in the reference. Satellites, vibrations and surfaces are left out.", "The level's depth is from the crystal's own cell, and the screening part from two runs of the supercell with the same settings, with the hole and without. There the hole's atom is a species of its own, and the others may have softer PAW files.", "The reference was calculated at its structure as relaxed in r²SCAN+rVV10."], "caution": "The crystal's structure or ground state is in some doubt; see the notes after the results.", "structure": {"cell": {"a": 2.825, "c": 17.808}, "sites": [["Co", "3a", 0, 0, 0], ["Pt", "3b", 0, 0, 0.5], ["O", "6c", 0, 0, 0.3879]], "relaxed_in": "r²SCAN+U (U = 2.3 eV on Co)", "starting_structure": "a calculated one from the Materials Project"}, "values": {"binding_energy_from_the_fermi_level_eV": 779.83, "binding_energy_shift_eV": 1.77, "initial_state_part_eV": 1.56, "screening_part_eV": 0.21, "counted_from": "the Fermi level", "reference_counted_from": "the Fermi level"}, "ground_state": {"method": "r²SCAN+U", "program": "our DFT code", "energy_above_hull_meV_per_atom": 0, "magnetic_order": "none"}, "notes_on_the_results": {"notes": ["The remaining notes are on the crystal's structure and ground state.", "The crystal comes out as a metal with its U, which suits insulators: a U favours moments, and an order of charges or orbitals that would open a gap can be missed."]}, "run_times": {"this_property": ["VASP, r²SCAN ground state with its core levels, 2 runs: 99 s (4 atoms, 5,776 k-points) and 1.9 min (3 atoms, 3,600 k-points) on 16 vCPUs.", "VASP, r²SCAN ΔSCF core-level binding energy from a ground state and a core-hole run, 2 runs: 18 min (54 atoms, 25 k-points) and 19 min (64 atoms, 50 k-points) on 16 vCPUs (AMD EPYC).", "Together these used 11 vCPU-hours.", "Its runs, timed or not, include those on its reference."]}}